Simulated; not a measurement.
{"material": "amorphous Hf₀.₆Zr₀.₄O₂ on 4H-SiC", "family": "amorphous insulators on GaN and silicon carbide", "design": {"channel": "4H-SiC", "host": "Hf", "guest": "Zr", "share": 0.4, "nitrogen": 0}, "what": "one periodic stack of amorphous Hf₀.₆Zr₀.₄O₂ and 4H-SiC(0001), with two interfaces", "formula": "Hf18Zr12C120H24O72Si120", "method": "Quenched from the melt with the learned potential PET-MAD, and partly relaxed in r²SCAN with the channel's inner planes held. The barriers use this stack's line-up, HSE06 edges for the channel, and dielectric-dependent PBE0 edges for the vibrating glass. The channel is two mirrored halves, whose backs are capped with hydrogen and face each other across a gap.", "check_against_measurements": {"summary": "Barriers for holes were compared with 18 photoemission values from three groups, mostly of simple oxides on GaN. A change of insulator within one group's values was 0.63 eV off, against 1.03 eV for predicting no change, but among the metal oxides alone it was hardly better than predicting no change. Barriers for electrons failed the same check (1.6 eV off, no better than no change), and oxynitrides, the interface's own dipole and the other properties are unchecked.", "properties": {"barrier for holes": {"bar": "missed, with an error in a change of 0.63 eV, where 0.5 was allowed and predicting no change gives 1.03", "least_change_taken_as_resolved": "0.65 eV"}}, "failed": {"barrier for electrons": "an error in a change of 1.63 eV, against a bar of 0.50 and 1.60 for predicting no change"}}, "known_limit": "Against 12 measured cases on GaN and SiC, ten of this method's conduction edges were within about 0.8 eV, as often high as low. MgO's was about 3 eV too low, and that of an oxide of Al and Ti 1.5 eV too high. So a change in the barrier for electrons between insulators was no better than predicting none.", "caveats": ["By our own rule, a cell is partly crystallised if its cations' strongest Bragg peak is over half a perfect crystal's. Glassy ones have 0.15 to 0.4 of it, and some lie between.", "The hybrid's gaps of these glasses can miss those of real films by about 2 eV either way. Silica's is 9.9 eV against a measured 8.9 (Afanas'ev and Stesmans, 2000), and MgO's barriers on GaN are 2.3 eV for holes and 0.1 for electrons, against a measured 1.2 and 2.8 (Supardan and colleagues, 2019)."], "against_photoemission": "This very pair wasn't compared. In the check's HfO₂ on 4H-SiC, the insulator's conduction edge over the channel's valence edge is 0.23 eV above one group's measured value, and the barrier for holes is 0.57 eV above one group's measured value. This design may miss by another amount.", "quench_ps": 13.8, "partly_crystallised": false, "strongest_bragg_peak_of_the_cations": 0.353, "barriers_ev": {"electrons": 0.642, "holes": 2.019}, "r2scan_gap_at_one_k_point_ev": 2.807, "largest_force_left_ev_angstrom": 0.084, "structure_from_learned_potential": {"lattice_angstrom": [[9.228, 5.328, 0.0], [-9.228, 5.328, 0.0], [0.0, 0.0, 43.329]], "sites_fractional": [["Si", 0.0017, 0.5012, 0.6311], ["Si", 0.1697, 0.8318, 0.6322], ["Si", 0.0016, 0.9959, 0.6325], ["Si", 0.1643, 0.3294, 0.632], ["Si", 0.3325, 0.6631, 0.6352], ["Si", 0.3336, 0.167, 0.6314], ["Si", 0.497, 0.4944, 0.6337], ["Si", 0.6686, 0.8338, 0.6332], ["Si", 0.5043, 0.9997, 0.6335], ["Si", 0.6673, 0.3284, 0.6301], ["Si", 0.8333, 0.6613, 0.632], ["Si", 0.8358, 0.1652, 0.6339], ["C", 0.1703, 0.6666, 0.6181], ["C", 0.3369, 0.0005, 0.6185], ["C", 0.1656, 0.1633, 0.6175], ["C", 0.3325, 0.4976, 0.619], ["C", 0.5, 0.8303, 0.6195], ["C", 0.5002, 0.3317, 0.6176], ["C", 0.6656, 0.6644, 0.6195], ["C", 0.8357, 0.9989, 0.6186], ["C", 0.6696, 0.1625, 0.6176], ["C", 0.8332, 0.4982, 0.6166], ["C", 0.0003, 0.8295, 0.6181], ["C", 0.9992, 0.3315, 0.6181], ["Si", 0.1678, 0.6668, 0.5746], ["Si", 0.3343, 0.0002, 0.5746], ["Si", 0.1662, 0.166, 0.5742], ["Si", 0.3332, 0.5, 0.575], ["Si", 0.4997, 0.8325, 0.5752], ["Si", 0.4997, 0.3332, 0.5742], ["Si", 0.6661, 0.6663, 0.575], ["Si", 0.8336, 0.0, 0.5747], ["Si", 0.6673, 0.1655, 0.5743], ["Si", 0.8334, 0.5001, 0.5738], ["Si", 0.9999, 0.8326, 0.5744], ["Si", 0.9994, 0.3326, 0.5745], ["C", 0.1667, 0.5, 0.56], ["C", 0.3333, 0.8333, 0.56], ["C", 0.1667, 1.0, 0.56], ["C", 0.3333, 0.3333, 0.56], ["C", 0.5, 0.6667, 0.56], ["C", 0.5, 0.1667, 0.56], ["C", 0.6667, 0.5, 0.56], ["C", 0.8333, 0.8333, 0.56], ["C", 0.6667, 1.0, 0.56], ["C", 0.8333, 0.3333, 0.56], ["C", 0.0, 0.6667, 0.56], ["C", 0.0, 0.1667, 0.56], ["Si", 0.1667, 0.5, 0.5163], ["Si", 0.3333, 0.8333, 0.5163], ["Si", 0.1667, 1.0, 0.5163], ["Si", 0.3333, 0.3333, 0.5163], ["Si", 0.5, 0.6667, 0.5163], ["Si", 0.5, 0.1667, 0.5163], ["Si", 0.6667, 0.5, 0.5163], ["Si", 0.8333, 0.8333, 0.5163], ["Si", 0.6667, 1.0, 0.5163], ["Si", 0.8333, 0.3333, 0.5163], ["Si", 0.0, 0.6667, 0.5163], ["Si", 0.0, 0.1667, 0.5163], ["C", 0.1667, 0.6667, 0.5017], ["C", 0.3333, 0.0, 0.5017], ["C", 0.1667, 0.1667, 0.5017], ["C", 0.3333, 0.5, 0.5017], ["C", 0.5, 0.8333, 0.5017], ["C", 0.5, 0.3333, 0.5017], ["C", 0.6667, 0.6667, 0.5017], ["C", 0.8333, 0.0, 0.5017], ["C", 0.6667, 0.1667, 0.5017], ["C", 0.8333, 0.5, 0.5017], ["C", 0.0, 0.8333, 0.5017], ["C", 0.0, 0.3333, 0.5017], ["Si", 0.1667, 0.6667, 0.4581], ["Si", 0.3333, 0.0, 0.4581], ["Si", 0.1667, 0.1667, 0.4581], ["Si", 0.3333, 0.5, 0.4581], ["Si", 0.5, 0.8333, 0.4581], ["Si", 0.5, 0.3333, 0.4581], ["Si", 0.6667, 0.6667, 0.4581], ["Si", 0.8333, 0.0, 0.4581], ["Si", 0.6667, 0.1667, 0.4581], ["Si", 0.8333, 0.5, 0.4581], ["Si", 0.0, 0.8333, 0.4581], ["Si", 0.0, 0.3333, 0.4581], ["C", 1.0, 0.5, 0.4437], ["C", 0.1667, 0.8333, 0.4437], ["C", 0.0, 0.0, 0.4437], ["C", 0.1667, 0.3333, 0.4437], ["C", 0.3333, 0.6667, 0.4437], ["C", 0.3333, 0.1667, 0.4437], ["C", 0.5, 0.5, 0.4437], ["C", 0.6667, 0.8333, 0.4437], ["C", 0.5, 1.0, 0.4437], ["C", 0.6667, 0.3333, 0.4437], ["C", 0.8333, 0.6667, 0.4437], ["C", 0.8333, 0.1667, 0.4437], ["Si", 1.0, 0.5, 0.4], ["Si", 0.1667, 0.8333, 0.4], ["Si", 0.0, 0.0, 0.4], ["Si", 0.1667, 0.3333, 0.4], ["Si", 0.3333, 0.6667, 0.4], ["Si", 0.3333, 0.1667, 0.4], ["Si", 0.5, 0.5, 0.4], ["Si", 0.6667, 0.8333, 0.4], ["Si", 0.5, 1.0, 0.4], ["Si", 0.6667, 0.3333, 0.4], ["Si", 0.8333, 0.6667, 0.4], ["Si", 0.8333, 0.1667, 0.4], ["C", 0.1667, 0.6667, 0.3855], ["C", 0.3333, 0.0, 0.3855], ["C", 0.1667, 0.1667, 0.3855], ["C", 0.3333, 0.5, 0.3855], ["C", 0.5, 0.8333, 0.3855], ["C", 0.5, 0.3333, 0.3855], ["C", 0.6667, 0.6667, 0.3855], ["C", 0.8333, 0.0, 0.3855], ["C", 0.6667, 0.1667, 0.3855], ["C", 0.8333, 0.5, 0.3855], ["C", 0.0, 0.8333, 0.3855], ["C", 0.0, 0.3333, 0.3855], ["H", 0.1667, 0.6667, 0.3608], ["H", 0.3333, 0.0, 0.3608], ["H", 0.1667, 0.1667, 0.3608], ["H", 0.3333, 0.5, 0.3608], ["H", 0.5, 0.8333, 0.3608], ["H", 0.5, 0.3333, 0.3608], ["H", 0.6667, 0.6667, 0.3608], ["H", 0.8333, 0.0, 0.3608], ["H", 0.6667, 0.1667, 0.3608], ["H", 0.8333, 0.5, 0.3608], ["H", 0.0, 0.8333, 0.3608], ["H", 0.0, 0.3333, 0.3608], ["Si", 0.9986, 0.5032, 0.0008], ["Si", 0.1674, 0.8354, 0.9998], ["Si", 0.0004, 0.0032, 0.9999], ["Si", 0.1666, 0.3362, 0.0013], ["Si", 0.3323, 0.6697, 0.9997], ["Si", 0.3337, 0.17, 0.0006], ["Si", 0.4992, 0.5027, 0.0003], ["Si", 0.6658, 0.8357, 0.999], ["Si", 0.4996, 0.0033, 0.9986], ["Si", 0.6668, 0.3401, 0.0003], ["Si", 0.8334, 0.6713, 0.0008], ["Si", 0.8323, 0.17, 0.9996], ["C", 0.167, 0.6687, 0.0145], ["C", 0.3342, 0.0022, 0.0142], ["C", 0.1665, 0.1684, 0.0148], ["C", 0.3333, 0.5042, 0.0146], ["C", 0.4996, 0.8368, 0.0135], ["C", 0.5001, 0.3369, 0.0149], ["C", 0.6657, 0.6701, 0.0146], ["C", 0.8322, 0.0025, 0.0139], ["C", 0.6655, 0.17, 0.0135], ["C", 0.8324, 0.5037, 0.015], ["C", 0.0018, 0.8371, 0.0144], ["C", 0.998, 0.3349, 0.0147], ["Si", 0.167, 0.667, 0.0581], ["Si", 0.3337, 0.0002, 0.0579], ["Si", 0.1665, 0.1666, 0.0582], ["Si", 0.3334, 0.5011, 0.0581], ["Si", 0.5, 0.834, 0.0577], ["Si", 0.5002, 0.3341, 0.0582], ["Si", 0.6664, 0.6674, 0.058], ["Si", 0.833, 0.0003, 0.0578], ["Si", 0.6662, 0.1669, 0.0577], ["Si", 0.8329, 0.5005, 0.0583], ["Si", 0.0005, 0.8342, 0.058], ["Si", 0.9993, 0.3333, 0.0582], ["C", 0.1667, 0.5, 0.0725], ["C", 0.3333, 0.8333, 0.0725], ["C", 0.1667, 1.0, 0.0725], ["C", 0.3333, 0.3333, 0.0725], ["C", 0.5, 0.6667, 0.0725], ["C", 0.5, 0.1667, 0.0725], ["C", 0.6667, 0.5, 0.0725], ["C", 0.8333, 0.8333, 0.0725], ["C", 0.6667, 1.0, 0.0725], ["C", 0.8333, 0.3333, 0.0725], ["C", 0.0, 0.6667, 0.0725], ["C", 0.0, 0.1667, 0.0725], ["Si", 0.1667, 0.5, 0.1162], ["Si", 0.3333, 0.8333, 0.1162], ["Si", 0.1667, 1.0, 0.1162], ["Si", 0.3333, 0.3333, 0.1162], ["Si", 0.5, 0.6667, 0.1162], ["Si", 0.5, 0.1667, 0.1162], ["Si", 0.6667, 0.5, 0.1162], ["Si", 0.8333, 0.8333, 0.1162], ["Si", 0.6667, 1.0, 0.1162], ["Si", 0.8333, 0.3333, 0.1162], ["Si", 0.0, 0.6667, 0.1162], ["Si", 0.0, 0.1667, 0.1162], ["C", 0.1667, 0.6667, 0.1308], ["C", 0.3333, 0.0, 0.1308], ["C", 0.1667, 0.1667, 0.1308], ["C", 0.3333, 0.5, 0.1308], ["C", 0.5, 0.8333, 0.1308], ["C", 0.5, 0.3333, 0.1308], ["C", 0.6667, 0.6667, 0.1308], ["C", 0.8333, 0.0, 0.1308], ["C", 0.6667, 0.1667, 0.1308], ["C", 0.8333, 0.5, 0.1308], ["C", 0.0, 0.8333, 0.1308], ["C", 0.0, 0.3333, 0.1308], ["Si", 0.1667, 0.6667, 0.1743], ["Si", 0.3333, 0.0, 0.1743], ["Si", 0.1667, 0.1667, 0.1743], ["Si", 0.3333, 0.5, 0.1743], ["Si", 0.5, 0.8333, 0.1743], ["Si", 0.5, 0.3333, 0.1743], ["Si", 0.6667, 0.6667, 0.1743], ["Si", 0.8333, 0.0, 0.1743], ["Si", 0.6667, 0.1667, 0.1743], ["Si", 0.8333, 0.5, 0.1743], ["Si", 0.0, 0.8333, 0.1743], ["Si", 0.0, 0.3333, 0.1743], ["C", 1.0, 0.5, 0.1887], ["C", 0.1667, 0.8333, 0.1887], ["C", 0.0, 0.0, 0.1887], ["C", 0.1667, 0.3333, 0.1887], ["C", 0.3333, 0.6667, 0.1887], ["C", 0.3333, 0.1667, 0.1887], ["C", 0.5, 0.5, 0.1887], ["C", 0.6667, 0.8333, 0.1887], ["C", 0.5, 1.0, 0.1887], ["C", 0.6667, 0.3333, 0.1887], ["C", 0.8333, 0.6667, 0.1887], ["C", 0.8333, 0.1667, 0.1887], ["Si", 1.0, 0.5, 0.2324], ["Si", 0.1667, 0.8333, 0.2324], ["Si", 0.0, 0.0, 0.2324], ["Si", 0.1667, 0.3333, 0.2324], ["Si", 0.3333, 0.6667, 0.2324], ["Si", 0.3333, 0.1667, 0.2324], ["Si", 0.5, 0.5, 0.2324], ["Si", 0.6667, 0.8333, 0.2324], ["Si", 0.5, 1.0, 0.2324], ["Si", 0.6667, 0.3333, 0.2324], ["Si", 0.8333, 0.6667, 0.2324], ["Si", 0.8333, 0.1667, 0.2324], ["C", 0.1667, 0.6667, 0.247], ["C", 0.3333, 0.0, 0.247], ["C", 0.1667, 0.1667, 0.247], ["C", 0.3333, 0.5, 0.247], ["C", 0.5, 0.8333, 0.247], ["C", 0.5, 0.3333, 0.247], ["C", 0.6667, 0.6667, 0.247], ["C", 0.8333, 0.0, 0.247], ["C", 0.6667, 0.1667, 0.247], ["C", 0.8333, 0.5, 0.247], ["C", 0.0, 0.8333, 0.247], ["C", 0.0, 0.3333, 0.247], ["H", 0.1667, 0.6667, 0.2717], ["H", 0.3333, 0.0, 0.2717], ["H", 0.1667, 0.1667, 0.2717], ["H", 0.3333, 0.5, 0.2717], ["H", 0.5, 0.8333, 0.2717], ["H", 0.5, 0.3333, 0.2717], ["H", 0.6667, 0.6667, 0.2717], ["H", 0.8333, 0.0, 0.2717], ["H", 0.6667, 0.1667, 0.2717], ["H", 0.8333, 0.5, 0.2717], ["H", 0.0, 0.8333, 0.2717], ["H", 0.0, 0.3333, 0.2717], ["O", 0.4333, 0.0888, 0.7934], ["Zr", 0.6478, 0.9949, 0.7043], ["Zr", 0.6698, 0.0296, 0.9255], ["O", 0.153, 0.151, 0.7235], ["Hf", 0.8193, 0.8043, 0.6995], ["Hf", 0.4619, 0.387, 0.8546], ["O", 0.6618, 0.8342, 0.9608], ["Hf", 0.1389, 0.4702, 0.8737], ["O", 0.1783, 0.8313, 0.9623], ["O", 0.1205, 0.8925, 0.7802], ["O", 0.1492, 0.888, 0.8492], ["Hf", 0.8269, 0.4554, 0.695], ["O", 0.8494, 0.5621, 0.9044], ["O", 0.6729, 0.2151, 0.9144], ["O", 0.989, 0.3525, 0.9111], ["O", 0.841, 0.1577, 0.6727], ["O", 0.4661, 0.3302, 0.8991], ["O", 0.1711, 0.1433, 0.7889], ["O", 0.6479, 0.6686, 0.7225], ["O", 0.3219, 0.1712, 0.6698], ["Zr", 0.5219, 0.1963, 0.755], ["O", 0.163, 0.3326, 0.9641], ["O", 0.8533, 0.756, 0.7728], ["O", 0.9721, 0.5174, 0.7837], ["O", 0.312, 0.5067, 0.9013], ["O", 0.1783, 0.8459, 0.6696], ["O", 0.3286, 0.6581, 0.673], ["O", 0.8428, 0.0094, 0.9164], ["O", 0.5018, 0.8301, 0.7269], ["Hf", 0.2947, 0.813, 0.9294], ["O", 0.6999, 0.3757, 0.7774], ["O", 0.1505, 0.169, 0.9043], ["Hf", 0.2486, 0.0322, 0.8123], ["O", 0.8579, 0.651, 0.8332], ["O", 0.8348, 0.6849, 0.9634], ["O", 0.0047, 0.9849, 0.671], ["O", 0.3389, 0.4065, 0.8158], ["O", 0.9295, 0.3613, 0.7197], ["Hf", 0.2013, 0.0367, 0.8855], ["O", 0.8305, 0.6523, 0.6708], ["Zr", 0.8692, 0.3064, 0.765], ["O", 0.0361, 0.2664, 0.8543], ["O", 0.6942, 0.0346, 0.8722], ["O", 0.4904, 0.8273, 0.9098], ["O", 0.9951, 0.508, 0.6682], ["O", 0.5244, 0.0041, 0.6712], ["O", 0.8297, 0.1722, 0.9611], ["O", 0.8776, 0.9882, 0.7998], ["O", 0.5016, 0.0045, 0.9596], ["O", 0.1775, 0.7045, 0.7319], ["Hf", 0.9985, 0.0003, 0.762], ["O", 0.2735, 0.4275, 0.7218], ["O", 0.2998, 0.17, 0.8491], ["Zr", 0.0292, 0.2005, 0.9325], ["O", 0.6776, 0.1457, 0.7414], ["O", 0.8556, 0.5836, 0.7314], ["Hf", 0.4637, 0.6213, 0.9314], ["O", 0.971, 0.4983, 0.8544], ["Zr", 0.8561, 0.105, 0.8396], ["Hf", 0.1867, 0.9917, 0.6983], ["O", 0.3083, 0.5718, 0.7716], ["Hf", 0.9929, 0.6893, 0.8722], ["O", 0.4828, 0.4738, 0.6711], ["Hf", 0.8109, 0.4385, 0.8221], ["Zr", 0.4166, 0.628, 0.8127], ["O", 0.8526, 0.0017, 0.7233], ["Hf", 0.6184, 0.8138, 0.8703], ["O", 0.4931, 0.5051, 0.9627], ["O", 0.4317, 0.3527, 0.7558], ["Hf", 0.396, 0.331, 0.7049], ["O", 0.5943, 0.8289, 0.8231], ["O", 0.6861, 0.8489, 0.6718], ["O", 0.5497, 0.6064, 0.852], ["O", 0.0108, 0.8647, 0.7251], ["O", 0.6678, 0.3484, 0.9619], ["O", 0.2794, 0.6161, 0.8443], ["O", 0.989, 0.5055, 0.9637], ["Zr", 0.2517, 0.3537, 0.7709], ["O", 0.6731, 0.3223, 0.6672], ["Zr", 0.849, 0.8231, 0.9313], ["Zr", 0.0197, 0.2287, 0.7054], ["O", 0.6196, 0.3651, 0.8404], ["Hf", 0.028, 0.7011, 0.7584], ["Zr", 0.662, 0.5448, 0.7542], ["Zr", 0.32, 0.6474, 0.7197], ["O", 0.3383, 0.679, 0.9605], ["O", 0.1578, 0.6795, 0.8979], ["O", 0.0201, 0.241, 0.76], ["O", 0.3457, 0.1769, 0.9633], ["O", 0.0159, 0.8575, 0.9022], ["O", 0.149, 0.3117, 0.6695], ["Hf", 0.8514, 0.4123, 0.9297], ["O", 0.5936, 0.6097, 0.7915], ["O", 0.3671, 0.0977, 0.7235], ["O", 0.8183, 0.2431, 0.8116], ["O", 0.6555, 0.7084, 0.9078], ["Hf", 0.7663, 0.7694, 0.8142], ["O", 0.6042, 0.377, 0.7187], ["Hf", 0.4911, 0.2187, 0.931], ["O", 0.3501, 0.0147, 0.91], ["O", 0.9933, 0.0048, 0.9619], ["O", 0.8229, 0.8892, 0.8559]]}, "structure_after_r2scan": {"lattice_angstrom": [[9.228, 5.328, 0.0], [-9.228, 5.328, 0.0], [0.0, 0.0, 43.329]], "sites_fractional": [["Si", 0.0012, 0.5009, 0.631], ["Si", 0.1692, 0.8317, 0.6321], ["Si", 0.0015, 0.9958, 0.6324], ["Si", 0.1642, 0.3293, 0.6318], ["Si", 0.3323, 0.6628, 0.6351], ["Si", 0.3335, 0.1669, 0.6312], ["Si", 0.4971, 0.4942, 0.6334], ["Si", 0.6687, 0.8338, 0.6331], ["Si", 0.5041, 0.9995, 0.6332], ["Si", 0.6672, 0.3283, 0.6301], ["Si", 0.833, 0.6614, 0.6317], ["Si", 0.8357, 0.1651, 0.6335], ["C", 0.1698, 0.6663, 0.6181], ["C", 0.3367, 0.0004, 0.6185], ["C", 0.1656, 0.1635, 0.6175], ["C", 0.3324, 0.4975, 0.6189], ["C", 0.5, 0.8301, 0.6194], ["C", 0.5004, 0.3314, 0.6175], ["C", 0.6655, 0.6644, 0.6194], ["C", 0.8355, 0.9988, 0.6185], ["C", 0.6692, 0.1626, 0.6175], ["C", 0.8329, 0.498, 0.6166], ["C", 0.0001, 0.8294, 0.618], ["C", 0.9994, 0.3318, 0.6181], ["Si", 0.1677, 0.6667, 0.5746], ["Si", 0.3344, 0.0002, 0.5746], ["Si", 0.1661, 0.1659, 0.5742], ["Si", 0.3331, 0.4999, 0.575], ["Si", 0.4997, 0.8324, 0.5752], ["Si", 0.4997, 0.333, 0.5741], ["Si", 0.666, 0.6662, 0.5749], ["Si", 0.8337, 0.0, 0.5747], ["Si", 0.6673, 0.1655, 0.5743], ["Si", 0.8333, 0.5, 0.5738], ["Si", 0.9998, 0.8325, 0.5744], ["Si", 0.9994, 0.3327, 0.5744], ["C", 0.1667, 0.5, 0.56], ["C", 0.3333, 0.8333, 0.56], ["C", 0.1667, 1.0, 0.56], ["C", 0.3333, 0.3333, 0.56], ["C", 0.5, 0.6667, 0.56], ["C", 0.5, 0.1667, 0.56], ["C", 0.6667, 0.5, 0.56], ["C", 0.8333, 0.8333, 0.56], ["C", 0.6667, 1.0, 0.56], ["C", 0.8333, 0.3333, 0.56], ["C", 0.0, 0.6667, 0.56], ["C", 0.0, 0.1667, 0.56], ["Si", 0.1667, 0.5, 0.5163], ["Si", 0.3333, 0.8333, 0.5163], ["Si", 0.1667, 1.0, 0.5163], ["Si", 0.3333, 0.3333, 0.5163], ["Si", 0.5, 0.6667, 0.5163], ["Si", 0.5, 0.1667, 0.5163], ["Si", 0.6667, 0.5, 0.5163], ["Si", 0.8333, 0.8333, 0.5163], ["Si", 0.6667, 1.0, 0.5163], ["Si", 0.8333, 0.3333, 0.5163], ["Si", 0.0, 0.6667, 0.5163], ["Si", 0.0, 0.1667, 0.5163], ["C", 0.1667, 0.6667, 0.5017], ["C", 0.3333, 0.0, 0.5017], ["C", 0.1667, 0.1667, 0.5017], ["C", 0.3333, 0.5, 0.5017], ["C", 0.5, 0.8333, 0.5017], ["C", 0.5, 0.3333, 0.5017], ["C", 0.6667, 0.6667, 0.5017], ["C", 0.8333, 0.0, 0.5017], ["C", 0.6667, 0.1667, 0.5017], ["C", 0.8333, 0.5, 0.5017], ["C", 0.0, 0.8333, 0.5017], ["C", 0.0, 0.3333, 0.5017], ["Si", 0.1667, 0.6667, 0.4581], ["Si", 0.3333, 0.0, 0.4581], ["Si", 0.1667, 0.1667, 0.4581], ["Si", 0.3333, 0.5, 0.4581], ["Si", 0.5, 0.8333, 0.4581], ["Si", 0.5, 0.3333, 0.4581], ["Si", 0.6667, 0.6667, 0.4581], ["Si", 0.8333, 0.0, 0.4581], ["Si", 0.6667, 0.1667, 0.4581], ["Si", 0.8333, 0.5, 0.4581], ["Si", 0.0, 0.8333, 0.4581], ["Si", 0.0, 0.3333, 0.4581], ["C", 1.0, 0.5, 0.4437], ["C", 0.1667, 0.8333, 0.4437], ["C", 0.0, 0.0, 0.4437], ["C", 0.1667, 0.3333, 0.4437], ["C", 0.3333, 0.6667, 0.4437], ["C", 0.3333, 0.1667, 0.4437], ["C", 0.5, 0.5, 0.4437], ["C", 0.6667, 0.8333, 0.4437], ["C", 0.5, 1.0, 0.4437], ["C", 0.6667, 0.3333, 0.4437], ["C", 0.8333, 0.6667, 0.4437], ["C", 0.8333, 0.1667, 0.4437], ["Si", 1.0, 0.5, 0.4], ["Si", 0.1667, 0.8333, 0.4], ["Si", 0.0, 0.0, 0.4], ["Si", 0.1667, 0.3333, 0.4], ["Si", 0.3333, 0.6667, 0.4], ["Si", 0.3333, 0.1667, 0.4], ["Si", 0.5, 0.5, 0.4], ["Si", 0.6667, 0.8333, 0.4], ["Si", 0.5, 1.0, 0.4], ["Si", 0.6667, 0.3333, 0.4], ["Si", 0.8333, 0.6667, 0.4], ["Si", 0.8333, 0.1667, 0.4], ["C", 0.1667, 0.6667, 0.3855], ["C", 0.3333, 0.0, 0.3855], ["C", 0.1667, 0.1667, 0.3855], ["C", 0.3333, 0.5, 0.3855], ["C", 0.5, 0.8333, 0.3855], ["C", 0.5, 0.3333, 0.3855], ["C", 0.6667, 0.6667, 0.3855], ["C", 0.8333, 0.0, 0.3855], ["C", 0.6667, 0.1667, 0.3855], ["C", 0.8333, 0.5, 0.3855], ["C", 0.0, 0.8333, 0.3855], ["C", 0.0, 0.3333, 0.3855], ["H", 0.1667, 0.6667, 0.3608], ["H", 0.3333, 0.0, 0.3608], ["H", 0.1667, 0.1667, 0.3608], ["H", 0.3333, 0.5, 0.3608], ["H", 0.5, 0.8333, 0.3608], ["H", 0.5, 0.3333, 0.3608], ["H", 0.6667, 0.6667, 0.3608], ["H", 0.8333, 0.0, 0.3608], ["H", 0.6667, 0.1667, 0.3608], ["H", 0.8333, 0.5, 0.3608], ["H", 0.0, 0.8333, 0.3608], ["H", 0.0, 0.3333, 0.3608], ["Si", 0.9978, 0.5018, 0.0007], ["Si", 0.1667, 0.8342, 0.9998], ["Si", 0.9995, 0.002, 0.9999], ["Si", 0.1659, 0.335, 0.0011], ["Si", 0.3317, 0.6684, 0.9997], ["Si", 0.3328, 0.1687, 0.0006], ["Si", 0.4986, 0.5013, 0.0004], ["Si", 0.6651, 0.8343, 0.9991], ["Si", 0.4986, 0.002, 0.9988], ["Si", 0.6661, 0.3387, 0.0004], ["Si", 0.8326, 0.6699, 0.0009], ["Si", 0.8318, 0.1687, 0.9998], ["C", 0.1662, 0.6675, 0.0143], ["C", 0.3333, 0.0011, 0.0141], ["C", 0.1659, 0.1675, 0.0147], ["C", 0.3325, 0.5029, 0.0144], ["C", 0.499, 0.8355, 0.0135], ["C", 0.4994, 0.3358, 0.0148], ["C", 0.6651, 0.6686, 0.0146], ["C", 0.8317, 0.0014, 0.014], ["C", 0.665, 0.169, 0.0135], ["C", 0.832, 0.5027, 0.0149], ["C", 0.0012, 0.8361, 0.0143], ["C", 0.9979, 0.3343, 0.0146], ["Si", 0.1668, 0.6667, 0.058], ["Si", 0.3335, 1.0, 0.0578], ["Si", 0.1663, 0.1663, 0.0581], ["Si", 0.3332, 0.5008, 0.0581], ["Si", 0.4998, 0.8337, 0.0576], ["Si", 0.5001, 0.3339, 0.0582], ["Si", 0.6662, 0.667, 0.058], ["Si", 0.8329, 0.0, 0.0578], ["Si", 0.6661, 0.1668, 0.0577], ["Si", 0.8328, 0.5003, 0.0583], ["Si", 0.0005, 0.834, 0.058], ["Si", 0.9993, 0.3331, 0.0581], ["C", 0.1667, 0.5, 0.0725], ["C", 0.3333, 0.8333, 0.0725], ["C", 0.1667, 1.0, 0.0725], ["C", 0.3333, 0.3333, 0.0725], ["C", 0.5, 0.6667, 0.0725], ["C", 0.5, 0.1667, 0.0725], ["C", 0.6667, 0.5, 0.0725], ["C", 0.8333, 0.8333, 0.0725], ["C", 0.6667, 1.0, 0.0725], ["C", 0.8333, 0.3333, 0.0725], ["C", 0.0, 0.6667, 0.0725], ["C", 0.0, 0.1667, 0.0725], ["Si", 0.1667, 0.5, 0.1162], ["Si", 0.3333, 0.8333, 0.1162], ["Si", 0.1667, 1.0, 0.1162], ["Si", 0.3333, 0.3333, 0.1162], ["Si", 0.5, 0.6667, 0.1162], ["Si", 0.5, 0.1667, 0.1162], ["Si", 0.6667, 0.5, 0.1162], ["Si", 0.8333, 0.8333, 0.1162], ["Si", 0.6667, 1.0, 0.1162], ["Si", 0.8333, 0.3333, 0.1162], ["Si", 0.0, 0.6667, 0.1162], ["Si", 0.0, 0.1667, 0.1162], ["C", 0.1667, 0.6667, 0.1308], ["C", 0.3333, 0.0, 0.1308], ["C", 0.1667, 0.1667, 0.1308], ["C", 0.3333, 0.5, 0.1308], ["C", 0.5, 0.8333, 0.1308], ["C", 0.5, 0.3333, 0.1308], ["C", 0.6667, 0.6667, 0.1308], ["C", 0.8333, 0.0, 0.1308], ["C", 0.6667, 0.1667, 0.1308], ["C", 0.8333, 0.5, 0.1308], ["C", 0.0, 0.8333, 0.1308], ["C", 0.0, 0.3333, 0.1308], ["Si", 0.1667, 0.6667, 0.1743], ["Si", 0.3333, 0.0, 0.1743], ["Si", 0.1667, 0.1667, 0.1743], ["Si", 0.3333, 0.5, 0.1743], ["Si", 0.5, 0.8333, 0.1743], ["Si", 0.5, 0.3333, 0.1743], ["Si", 0.6667, 0.6667, 0.1743], ["Si", 0.8333, 0.0, 0.1743], ["Si", 0.6667, 0.1667, 0.1743], ["Si", 0.8333, 0.5, 0.1743], ["Si", 0.0, 0.8333, 0.1743], ["Si", 0.0, 0.3333, 0.1743], ["C", 1.0, 0.5, 0.1887], ["C", 0.1667, 0.8333, 0.1887], ["C", 0.0, 0.0, 0.1887], ["C", 0.1667, 0.3333, 0.1887], ["C", 0.3333, 0.6667, 0.1887], ["C", 0.3333, 0.1667, 0.1887], ["C", 0.5, 0.5, 0.1887], ["C", 0.6667, 0.8333, 0.1887], ["C", 0.5, 1.0, 0.1887], ["C", 0.6667, 0.3333, 0.1887], ["C", 0.8333, 0.6667, 0.1887], ["C", 0.8333, 0.1667, 0.1887], ["Si", 1.0, 0.5, 0.2324], ["Si", 0.1667, 0.8333, 0.2324], ["Si", 0.0, 0.0, 0.2324], ["Si", 0.1667, 0.3333, 0.2324], ["Si", 0.3333, 0.6667, 0.2324], ["Si", 0.3333, 0.1667, 0.2324], ["Si", 0.5, 0.5, 0.2324], ["Si", 0.6667, 0.8333, 0.2324], ["Si", 0.5, 1.0, 0.2324], ["Si", 0.6667, 0.3333, 0.2324], ["Si", 0.8333, 0.6667, 0.2324], ["Si", 0.8333, 0.1667, 0.2324], ["C", 0.1667, 0.6667, 0.247], ["C", 0.3333, 0.0, 0.247], ["C", 0.1667, 0.1667, 0.247], ["C", 0.3333, 0.5, 0.247], ["C", 0.5, 0.8333, 0.247], ["C", 0.5, 0.3333, 0.247], ["C", 0.6667, 0.6667, 0.247], ["C", 0.8333, 0.0, 0.247], ["C", 0.6667, 0.1667, 0.247], ["C", 0.8333, 0.5, 0.247], ["C", 0.0, 0.8333, 0.247], ["C", 0.0, 0.3333, 0.247], ["H", 0.1667, 0.6667, 0.2717], ["H", 0.3333, 0.0, 0.2717], ["H", 0.1667, 0.1667, 0.2717], ["H", 0.3333, 0.5, 0.2717], ["H", 0.5, 0.8333, 0.2717], ["H", 0.5, 0.3333, 0.2717], ["H", 0.6667, 0.6667, 0.2717], ["H", 0.8333, 0.0, 0.2717], ["H", 0.6667, 0.1667, 0.2717], ["H", 0.8333, 0.5, 0.2717], ["H", 0.0, 0.8333, 0.2717], ["H", 0.0, 0.3333, 0.2717], ["O", 0.4315, 0.0867, 0.7934], ["Zr", 0.649, 0.998, 0.7039], ["Zr", 0.6685, 0.0275, 0.9262], ["O", 0.1531, 0.1512, 0.723], ["Hf", 0.8185, 0.8037, 0.6994], ["Hf", 0.4585, 0.3858, 0.8551], ["O", 0.6617, 0.8326, 0.9608], ["Hf", 0.1357, 0.4693, 0.8737], ["O", 0.1774, 0.8295, 0.9622], ["O", 0.1176, 0.8899, 0.7808], ["O", 0.1481, 0.8873, 0.8492], ["Hf", 0.826, 0.4568, 0.6947], ["O", 0.8493, 0.5613, 0.9045], ["O", 0.6706, 0.2117, 0.9145], ["O", 0.9852, 0.3489, 0.9109], ["O", 0.8408, 0.158, 0.6723], ["O", 0.4636, 0.3268, 0.8993], ["O", 0.1724, 0.1433, 0.7883], ["O", 0.6462, 0.667, 0.7222], ["O", 0.322, 0.1711, 0.6696], ["Zr", 0.5205, 0.1962, 0.7553], ["O", 0.1615, 0.3306, 0.9638], ["O", 0.8518, 0.7554, 0.7722], ["O", 0.97, 0.5183, 0.7836], ["O", 0.3093, 0.5061, 0.9012], ["O", 0.1775, 0.8459, 0.6695], ["O", 0.3285, 0.6578, 0.6728], ["O", 0.8388, 0.0052, 0.9159], ["O", 0.5036, 0.8321, 0.7262], ["Hf", 0.2939, 0.8115, 0.9297], ["O", 0.6993, 0.3767, 0.7772], ["O", 0.146, 0.1672, 0.9038], ["Hf", 0.2476, 0.0316, 0.8124], ["O", 0.857, 0.6507, 0.8329], ["O", 0.8339, 0.6821, 0.9634], ["O", 0.0046, 0.9845, 0.6708], ["O", 0.3383, 0.4056, 0.8155], ["O", 0.9279, 0.3605, 0.7194], ["Hf", 0.1991, 0.0354, 0.8856], ["O", 0.8296, 0.6529, 0.6706], ["Zr", 0.8689, 0.3069, 0.7649], ["O", 0.0349, 0.2667, 0.8534], ["O", 0.6937, 0.0341, 0.8717], ["O", 0.4909, 0.8265, 0.9101], ["O", 0.9935, 0.5077, 0.6682], ["O", 0.5241, 0.0039, 0.6709], ["O", 0.8286, 0.1694, 0.9611], ["O", 0.877, 0.9888, 0.7992], ["O", 0.5, 0.0029, 0.9597], ["O", 0.1791, 0.705, 0.7319], ["Hf", 0.9991, 0.0008, 0.7619], ["O", 0.2757, 0.4282, 0.7215], ["O", 0.2985, 0.1693, 0.8491], ["Zr", 0.0267, 0.1979, 0.9327], ["O", 0.6766, 0.1463, 0.7414], ["O", 0.8563, 0.5857, 0.731], ["Hf", 0.462, 0.6185, 0.9314], ["O", 0.9667, 0.4957, 0.8546], ["Zr", 0.8545, 0.1051, 0.8392], ["Hf", 0.1873, 0.9916, 0.6981], ["O", 0.3122, 0.5733, 0.7712], ["Hf", 0.9921, 0.689, 0.8722], ["O", 0.4839, 0.4738, 0.6708], ["Hf", 0.809, 0.4383, 0.8221], ["Zr", 0.4152, 0.6266, 0.813], ["O", 0.8528, 0.0016, 0.7229], ["Hf", 0.6227, 0.8142, 0.8707], ["O", 0.4922, 0.5038, 0.9627], ["O", 0.4319, 0.3527, 0.7556], ["Hf", 0.397, 0.3317, 0.7044], ["O", 0.5948, 0.8266, 0.8234], ["O", 0.6867, 0.8485, 0.6717], ["O", 0.5428, 0.6045, 0.8528], ["O", 0.0119, 0.8646, 0.725], ["O", 0.6664, 0.3463, 0.9619], ["O", 0.2701, 0.6109, 0.8429], ["O", 0.9872, 0.5023, 0.9635], ["Zr", 0.2523, 0.3542, 0.7707], ["O", 0.6732, 0.3231, 0.6671], ["Zr", 0.8479, 0.8206, 0.9319], ["Zr", 0.0197, 0.229, 0.705], ["O", 0.6172, 0.3671, 0.8401], ["Hf", 0.0286, 0.7013, 0.7581], ["Zr", 0.6618, 0.5455, 0.7543], ["Zr", 0.3224, 0.6479, 0.7195], ["O", 0.3376, 0.6773, 0.9605], ["O", 0.1581, 0.6794, 0.8975], ["O", 0.0213, 0.2428, 0.7594], ["O", 0.3437, 0.1745, 0.9633], ["O", 0.0133, 0.8563, 0.902], ["O", 0.1493, 0.312, 0.6694], ["Hf", 0.8487, 0.4102, 0.9298], ["O", 0.5937, 0.6088, 0.7918], ["O", 0.3672, 0.0968, 0.7235], ["O", 0.8181, 0.2442, 0.8112], ["O", 0.655, 0.7048, 0.908], ["Hf", 0.7671, 0.7701, 0.8137], ["O", 0.6045, 0.3771, 0.7187], ["Hf", 0.4889, 0.2155, 0.9314], ["O", 0.3471, 0.0126, 0.9101], ["O", 0.9918, 0.003, 0.9618], ["O", 0.8253, 0.8896, 0.8553]]}, "definitions": "The barrier for holes is the channel's valence edge less the insulator's, and that for electrons is the insulator's conduction edge less the channel's. By our own rule, the glass's valence edge passes over one filled level for every 20 anions, which in oxides usually puts it 0.2 to 0.7 eV under the highest, and with nitrogen can put it further. Its conduction edge passes over up to as many empty levels that are spread over fewer than ten atoms.", "run_times": ["r²SCAN and HSE06 on the channel's crystal (8 atoms): 8 s on 16 vCPUs (Intel Xeon).", "melt, quench and vibrations of the glass with PET-MAD, 6 runs (99 atoms): 1,323 to 3,395 s each on 4 vCPUs (AMD EPYC, Intel Xeon).", "r²SCAN relaxation of the glass in the DFT code, 6 runs (99 atoms): 97 to 280 s each on 16 vCPUs (AMD EPYC, Intel Xeon).", "levels of the glass in the DFT code, once with HSE06 and twice with dielectric-dependent PBE0, 6 runs (99 atoms): 339 to 911 s each on 16 vCPUs (AMD EPYC, Intel Xeon).", "melt and quench of the insulator on the channel with PET-MAD, 10 runs (270 atoms): 706 to 2,338 s each on 16 vCPUs (AMD EPYC, Intel Xeon).", "r²SCAN relaxation of the stack in the DFT code, 10 runs (366 atoms): 215 to 580 s each on 16 vCPUs (AMD EPYC, Intel Xeon)."]}